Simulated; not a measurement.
{"formula": "Sc2AuSi2", "space_group": "C2/m", "property": "optical response and colour of a metal", "method": {"name": "r²SCAN", "program": "our DFT code", "known_error": "In our tests on 21 metals, its reflectance near 633 nm missed the measured one by 4 percentage points in the median, but by 19 to 28 in copper, TiN and AuAl₂, and in an earlier test by 38 in VN."}, "notes": ["The spectrum is that of independent particles, without local fields or spin–orbit coupling. The free electrons' damping isn't calculated, but taken as 0.1 eV. The transitions between bands are smeared by 0.1 eV, and their lifetimes, which would smooth peaks and dips, are left out.", "A reflectance is a flat surface's at normal incidence, and the colour is that of its mirror reflection in daylight. They and ε are means over polarisations. The film is free-standing and has that mean ε, and the sunlight is AM1.5G. The sphere is far smaller than the wavelength, and a value for a range is a mean over photon energy.", "r²SCAN puts the filled d bands of Au too high, so any transitions from them begin too low, in a true metal by some tenths of an eV.", "The lowest plasmon is taken as the first energy at which ε₁ rises through zero with an ε₂ under 2, or under 5 if that zero is sharp. The strongest peak of energy loss can lie far higher. Over 8 eV ε₁ often grazes zero, so the plasmon can be many eV wide, and another zero could have counted. Its energy hasn't been tested against measurement."], "caution": "The crystal's structure or ground state is in some doubt; see the notes after the results.", "structure": {"cell": {"a": 10.117, "b": 4.108, "c": 9.636, "beta": 117.39}, "sites": [["Sc", "4i", 0.0037, 0, 0.1839], ["Sc", "4i", 0.1837, 0, 0.5983], ["Au", "4i", 0.281, 0, 0.154], ["Si", "4i", 0.3702, 0, 0.9328], ["Si", "4i", 0.4664, 0, 0.6067]], "relaxed_in": "r²SCAN", "starting_structure": "a calculated one from the Alexandria database"}, "values": {"unscreened_plasma_energy_of_free_electrons_eV": 3.13, "least_unscreened_plasma_energy_over_polarisations_eV": 2.4, "polarisation_of_plasmon_and_onset": "in the direction in which the crystal conducts best", "lowest_plasmon_eV": 15.41, "interband_onset_eV": null, "reflectance_percent": {"450 nm": 46, "550 nm": 48, "633 nm": 47, "650 nm": 47}, "permittivity_at_633_nm": {"ε1": 6.2, "ε2": 17}, "interband_ε2": {"0.5 eV": 55, "0.75 eV": 40, "1 eV": 22, "1.25 eV": 18, "1.5 eV": 16, "2 eV": 17, "3 eV": 13, "5 eV": 11}, "colour_CIELAB": {"L*": 75, "a*": -2, "b*": 2, "C*": 3}, "sunlight_absorbed_by_an_opaque_piece_percent": 48, "daylight_through_a_10_nm_film_percent": 25, "width_of_hyperbolic_range_eV": 0.0, "absorption_of_a_small_sphere_in_water_um2_per_um3": {"400 to 700 nm": 14, "700 to 1350 nm": 6.8}, "mean_interband_ε2_from_800_to_2500_nm": 28}, "ground_state": {"method": "r²SCAN", "program": "our DFT code", "energy_above_hull_meV_per_atom": 37, "magnetic_order": "none"}, "repeats": [{"of": "a metal's optical spectrum", "report": ["Where the record gives no value, any figure that this repeat has for it isn't a value either.", "Optical spectrum by independent particles, in VASP with r²SCAN, on the structure that r²SCAN relaxed in our DFT code, without local fields or spin–orbit coupling. It takes from our DFT code what the highest bands add to ε₁. The free electrons' damping isn't calculated, but taken as 0.1 eV. VASP smears the transitions by 0.25 eV, against 0.1 in our DFT code, so more of the lowest ones' absorption can show at 0.5 eV.", "The free electrons' plasma energy is 3.05 eV (3.8 at 23° from c, 2.8 at 51° from a and 2.4 along b). The plasmon is given for light polarised in the direction in which the crystal conducts best. That polarisation's ε₁ first rises through zero at 1.38 eV, but with an ε₂ of 13 that is too damped to count as a plasmon. The lowest zero that is sharp, or has little loss, is the plasmon at 15.34 eV.", "The transitions between bands give a mean ε₂ of 57 at 0.5 eV, 25 at 1 eV, 18 at 2 eV, 14 at 3 eV and 10 at 5 eV. For light polarised in the direction in which the crystal conducts best, their ε₂ is already over 1 at 0.3 eV, the lowest energy that is looked at, so no onset is given. A clear window, in which it stays under 1 just above the plasmon, is looked for only where the plasmon lies under 5 eV.", "At 633 nm (1.96 eV) the mean ε is 6.2 + 18i, which carries no surface plasmon at this wavelength, so that the quality −ε₁/ε₂ counts as 0, and a flat surface reflects 48%, as a mean over polarisations.", "It reflects 47% at 450 nm, 49% at 550 nm and 47% at 650 nm. In daylight that is a lightness L* of 75, with a* = −2 (red is positive and green negative) and b* = 2 (yellow is positive and blue negative), for a chroma of 2.", "An opaque piece absorbs 48% of sunlight (AM1.5G), and a free film 10 nm thick, with its ε averaged over directions, would pass 25% of daylight.", "A sphere of it in water, far smaller than the wavelength, has a cross-section for absorption, in μm² for each μm³, of 14 from 400 to 700 nm and 6.4 from 700 to 1350 nm, as means over photon energy. It has no strong, clear peak between 0.5 and 5 eV, but rises to 48 by 5 eV. The sphere's plasmon needs ε₁ near −3.5 and a small ε₂.", "From 800 to 2500 nm the transitions between bands give a mean ε₂ of 29. Within that range their ε₂ is 57 at 0.5 eV, 39 at 0.75 eV, 25 at 1 eV, 19 at 1.25 eV and 17 at 1.5 eV.", "From 3.81 eV to 5.16 eV, ε₁ is negative for one polarisation and positive for another, and that is the widest of several such stretches. But to count as hyperbolic it has to be larger in size than ε₂ in both, and no such range is 0.05 eV wide. Within that stretch it comes nearest at 4.88 eV, where ε is −1.4 + 12i at 43° from c and 1.1 + 10i at 15° from a.", "These values are from the mean of the spectra on several k-meshes, whose plasma energies are 3.0, 3.0 and 3.1 eV."]}], "notes_on_the_results": {"notes": ["The free electrons' plasma energy is 3.13 eV (3.9 at 23° from c, 3.0 at 50° from a and 2.4 along b). The plasmon is given for light polarised in the direction in which the crystal conducts best. That polarisation's ε₁ first rises through zero at 1.39 eV, but with an ε₂ of 9.8 that is too damped to count as a plasmon. The lowest zero that is sharp, or has little loss, is the plasmon at 15.41 eV.", "For light polarised in the direction in which the crystal conducts best, the ε₂ of the transitions between bands is already over 1 at 0.3 eV, the lowest energy that is looked at, so no onset is given. A clear window, in which it stays under 1 just above the plasmon, is looked for only where the plasmon lies under 5 eV.", "The absorption of a small sphere of it in water has no strong, clear peak between 0.5 and 5 eV, but rises to 47 μm² per μm³ by 5 eV. The sphere's plasmon needs ε₁ near −3.5 and a small ε₂.", "From 3.67 eV to 5.19 eV, ε₁ is negative for one polarisation and positive for another, and that is the widest of several such stretches. But to count as hyperbolic it has to be larger in size than ε₂ in both, and no such range is 0.05 eV wide. Within that stretch it comes nearest at 4.60 eV, where ε is −1.4 + 10i along b and 2.1 + 10i along a.", "The remaining notes are on the crystal's structure and ground state.", "Another structure of this formula, one from OQMD in space group P4/mbm, lies 26 meV per atom below the crystal."]}, "run_times": {"this_property": ["Our DFT code, r²SCAN single point with independent-particle optics (10 atoms, 450 k-points, 123 bands, k·p interpolation between the k-points): 80 s on 16 vCPUs (Intel Xeon)."]}}